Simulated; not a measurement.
{"step": "SiH3Cl* → SiH2Cl* + H*", "covered_by": "F*, 24 in the cell, or 15.2 a nm²", "face": "MnP-type RhSi(011)", "about": "Part of a network of reactions for the thermal atomic layer deposition of RhSi on itself. The slab was cut from the crystal at rev-vdW-DF2's lattice (a = 5.570, b = 3.107, c = 6.393 Å), and is 7.0 Å thick, with its lowest 50% of atoms held and Si outermost. In rev-vdW-DF2 it had the lowest surface energy of 38 endings of 9 low-index faces that aren't polar, each in its smallest cell, at chemical potentials midway between those of the film's equilibria with its two neighbouring solids. In rev-vdW-DF2's tests of this slab with Cl, CO and an adatom, a finer k-mesh than the energies' moved an energy of adsorption by up to 0.02 eV (1.2%), and more held layers by 0.05 eV (3.8%), where the percentages are of those energies' mean size. The film is taken to be this form of the crystal, though it may grow in another, or be amorphous.", "method": "Plane-wave PAW DFT in our DFT code. rev-vdW-DF2 made the structures and vibrations, from starts that learned potentials proposed, and r²SCAN+rVV10, optB88-vdW and RPBE are single points on those structures. optB88-vdW is close kin to rev-vdW-DF2, so their agreement shows little. RPBE has no dispersion, so it binds large fragments too weakly, to the slab and to each other. A star marks what is adsorbed. Energies are electronic, with no zero-point energy unless they say so. PET-MAD ran with D3 dispersion. The slab is Rh48Si48, with its lowest 48 atoms held, in a cell of 1.58 nm² by 25 Å, with a dipole correction. Its k-mesh is 2×2 shifted for structures and 2×2 shifted for energies, which are extrapolated from a Gaussian smearing of 0.2 eV. Each energy had a search for lower electronic states. rev-vdW-DF2's also tested for a magnet, and the other methods have spin only where it found one. In a bond or a structure the slab's atoms are marked (s) and the layer's (l), and z is from the slab's highest atom under the layer alone. Atoms count as bonded within 1.22 times the sum of their covalent radii plus 0.1 Å, and hollows of different stacking aren't told apart. Wavenumbers are with the slab held still, so by the reduced mass the stretch of a bond to one of its atoms is too low, by up to about half where that atom is much the lighter. The layer is held still too, so the stretch of a heavy atom's bond to one of its light atoms can be several times too low. The layer's copies are spectators, and whatever the equation names is added to them. Every structure has that same count, which stay whole on the slab but are arranged anew, and its energy is taken against the layer alone, as its own search arranged it, which needn't be the lowest way. What is added can squeeze the spectators into the rest of a small cell, which can cost more than on a wide face at this coverage. Only a metal atom that is added, bare or in a complex, may bond to spectators, and not if one of its ligands is their like. Any other bond to one counts as another species, and so as another step. Whether such a layer would form, or last at a process's temperature, isn't tested here. Each reactant and product is at its lowest found, in a cell of its own with the whole layer. But SiH3Cl* was sought by landing the free molecule, so a lower form may lie behind a barrier. A path may pass through such a form, and the values still count from the given one.", "the_layer_alone_in_rev-vdW-DF2": {"copies_by_their_bonds": {"F to 1 Si": 16, "F to 1 Rh and 1 Si": 4, "F to 2 Rh and 1 Si": 4}, "copies_under_a_slab_atom": 4, "it_rebuilds_the_face": "It moves atoms of the slab by up to about 1.7 Å."}, "search": "The learned potential PET-MAD began 18 scans and 40 guesses with the bonds half made, tried tops in 32 further arrangements of the spectators, and refined the lowest. DFT tried 3 of its lowest paths, and a lower one may exist. Moves between sites, of the spectators too, are taken to be faster than the step.", "known_errors": ["Against 15 barriers of small molecules on Ru, Rh, Ir and NiAl, derived from measurements (three are those of functionals that match molecular beams, one of them RPBE), the mean absolute error was 0.41 eV (46% of the mean size) in rev-vdW-DF2, 0.50 (55%) in r²SCAN+rVV10, 0.35 (39%) in optB88-vdW and 0.16 (18%) in RPBE. On average rev-vdW-DF2 put the 7 from the gas 0.56 eV (77%) too low, the 5 splittings on the surface 0.29 eV (31%) too low and the 3 recombinations 0.28 eV (22%) too high. In rev-vdW-DF2, 29 differences between them of over 0.2 eV (0.87 on average) were 58% off, and 86% had the right sign. So rev-vdW-DF2 missed our pass mark (0.2 eV and 25%, with differences under 50% off and 85% right in sign). RPBE met it. Trends between faces are barely tested. No measured case had a halogen, a precursor or a large ligand, or was on Mo or a silicide.", "That check is of clean faces. Among spectators only two values were checked, water's binding among O on Ru and CO's barrier to burning among O on Rh (with 0.44 of a layer, against the measured 0.5), and the mean absolute error was 0.18 eV (20% of the mean size) in rev-vdW-DF2, 0.33 (37%) in r²SCAN+rVV10, 0.18 (21%) in optB88-vdW and 0.27 (30%) in RPBE. These are too few for a pass.", "A lower arrangement may exist. A fragment that is no step's reactant has seldom had such a start.", "Of 161 random states and tops on covered faces, a search twice as long from another seed found one lower by over 0.1 eV for 29 (18%), by 1.12 eV at most, and only a higher one for 25. It found one for 1 of the 2 that had none.", "In 14 random cases with no spin in the narrower cells, VASP's r²SCAN+rVV10 gave the saddles' heights over their two ends within 0.008 eV of this program's on average (1.0% of their mean size), and 0.04 eV at worst."], "outcome": "On the lowest proposed path DFT couldn't converge this step's saddle, so the barrier is only an estimate, which may be too high or too low. The top is no stationary point: DFT relaxed it with its reacting coordinates held where PET-MAD's path was highest, and with springs on any other bond within the adsorbate that was about to part. Its distances from the slab were held too, as a first relaxation slid away from that point or was otherwise unsound. ", "top_above_the_reactants_eV": {"clean": {"rev-vdW-DF2": 0.18, "r²SCAN+rVV10": 0.2, "optB88-vdW": 0.13, "RPBE": 0.17}}, "top_above_the_free_molecule_eV": {"clean": {"rev-vdW-DF2": -0.43, "r²SCAN+rVV10": -0.49, "optB88-vdW": -0.42, "RPBE": 0.25}}, "in_rev-vdW-DF2": {"apart": {"SiH3Cl*": "it lies clear of the slab", "H*": "H to 2 Rh"}, "at_the_top": {"bonds_to_the_slab_Å": {"Si1–Rh(s)": [2.59], "Si1–Si(s)": [2.9], "H3–Rh(s)": [1.74, 1.89], "H3–Si(s)": [1.75]}, "own_bonds_Å": {"Si1–H2": 1.48, "Si1–H4": 1.47, "Si1–Cl5": 2.05}, "bader_charge_e": 0.15, "bader_charges_e": {"Si1": 2.28, "H2": -0.58, "H3": -0.3, "H4": -0.58, "Cl5": -0.67}, "work_function_eV": {"the_layer_alone": 6.81, "with_it": 6.97}, "wavenumbers_cm-1": "70 84 107 176 216 469 524 686 765 820 884 968 1252 2227 2263", "to_the_nearest_spectators_Å": ["H2–F(l) 2.27", "Si1–F(l) 2.57", "Cl5–F(l) 2.87"], "structure_Å": "Si1 0.00 0.00 0.92; H2 -0.50 1.38 0.73; H3 -1.73 -1.12 -1.45; H4 1.15 -0.13 1.83; Cl5 -1.46 -1.19 1.73; Rh(s) 0.16 -1.11 -1.42; Si(s) 2.38 -0.63 -0.62; Si(s) -2.32 -1.95 -2.87; Rh(s) -2.21 0.34 -2.27; F(l) -1.94 2.02 -0.90; F(l) 2.13 0.99 -0.13; F(l) -4.01 -0.73 0.49"}}, "notes": ["SiH2Cl* has no energy on this layer, as no state was found in which both stay whole, with no bond between them that would count as another species.", "SiH3Cl* is bound differently on the clean face (Si to 1 Rh; H to 1 Rh), so the two faces' values are of unlike states.", "In RPBE the reactant lies above the free molecule at this structure, so barriers and rates from that state mean little there."], "doubts": ["Some of these results are doubtful; see the notes after them."], "notes_on_the_results": {"doubts": ["SiH3Cl*, with the layer, moves an atom of the slab by about 2.23 Å, so it doesn't simply lie on the face as that was cut.", "In rev-vdW-DF2 2 of 5 starts of SiH3Cl* didn't stay as they were. The lowest of those moved an atom of the surface by 2.3 Å, 0.37 eV below the given state, which may be short-lived.", "In rev-vdW-DF2 3 of 5 starts of SiH3Cl* on the clean face didn't stay as they were. The lowest of those became SiH2* + Cl* + H*, 1.19 eV below the given state, which may be short-lived.", "H*, with the layer, moves an atom of the slab by about 2.23 Å, so it doesn't simply lie on the face as that was cut.", "In rev-vdW-DF2 1 of 2 starts of H* didn't stay as they were. The lowest of those moved an atom of the surface by 2.3 Å, 0.17 eV above the given state.", "The top, with the layer, moves an atom of the slab by about 1.99 Å, so it doesn't simply lie on the face as that was cut.", "The layer itself may not last. In rev-vdW-DF2 a structure of it in which one of the slab's atoms left its site lay 2.40 eV lower, and was set aside."]}, "run_times": ["a search for a fragment's layers with the learned potential PET-MAD (128 atoms): 7,575 s on 16 vCPUs (AMD EPYC).", "anneals by molecular dynamics, and relaxations with a learned potential, and not DFT (120 atoms): 134 s on one shared H100.", "relaxations with a learned potential, and not DFT (120 atoms): 4 s on one shared H100.", "rev-vdW-DF2 relaxation of a slab in our DFT code, 5 runs (120 atoms): 156 to 795 s each on 16 vCPUs (AMD EPYC).", "rev-vdW-DF2 single point on a slab in our DFT code, with a search for lower electronic states, 6 runs (120 to 125 atoms): 45 to 675 s each on 16 vCPUs (AMD EPYC, Intel Xeon).", "a search for a fragment's poses with the learned potential PET-MAD (101 atoms): 338 s on 16 vCPUs (AMD EPYC).", "a search for a step's saddles with the learned potential PET-MAD, 2 runs (101 to 125 atoms): 879 to 2,390 s each on 16 vCPUs (AMD EPYC).", "a search for a fragment's poses among spectators with the learned potential PET-MAD (125 atoms): 1,687 s on 16 vCPUs (AMD EPYC).", "rev-vdW-DF2 search for a saddle and its ends in our DFT code, with the learned potential PET-MAD choosing the steps, 2 runs (125 atoms): 2,332 to 10,696 s each on 16 vCPUs (AMD EPYC, Intel Xeon).", "r²SCAN+rVV10 single point on a slab in our DFT code, with a search for lower electronic states, 3 runs (120 to 125 atoms): 201 to 250 s each on 16 vCPUs (AMD EPYC, Intel Xeon).", "optB88-vdW single point on a slab in our DFT code, with a search for lower electronic states, 3 runs (120 to 125 atoms): 40 to 140 s each on 16 vCPUs (AMD EPYC, Intel Xeon).", "RPBE single point on a slab in our DFT code, with a search for lower electronic states, 3 runs (120 to 125 atoms): 64 to 95 s each on 16 vCPUs (Intel Xeon).", "rev-vdW-DF2 relaxation of a held top in our DFT code, with the learned potential PET-MAD choosing the steps, 2 runs (125 atoms): 287 to 1,936 s each on 16 vCPUs (Intel Xeon).", "rev-vdW-DF2 force constants of an adsorbate by finite differences in our DFT code (125 atoms): 664 s on 16 vCPUs (AMD EPYC)."]}